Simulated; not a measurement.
{"formula": "Ba2HfO4", "space_group": "I4/mmm", "property": "refractive index and optical absorption", "method": {"name": "r²SCAN by independent particles, moved to HSE06's gap, without excitons, local fields, phonons or spin–orbit coupling", "program": "dft", "known_error": "In our tests on 54 crystals with direct gaps over 1.2 eV, it missed the refractive index measured below the gap by 3% on average, while Abbe numbers were about a quarter too high, and absorption near the edge was often only half the measured."}, "notes": ["Coordinates of k are in the reciprocal axes of the conventional cell.", "The remaining notes are on the crystal's structure and ground state.", "The gap in r²SCAN is typically 20 to 30% too narrow, by our tests."], "caution": "Some of these results are doubtful; see the notes after them.", "values": {"refractive_index_at_long_wavelengths": 1.97, "electronic_permittivity": 3.87, "refractive_index_at_589_nm": 2.0, "refractive_index_at_589_nm_by_polarisation": {"across c": 1.99, "along c": 2.03}, "birefringence_at_long_wavelengths": 0.038, "birefringence_at_589_nm": 0.041, "abbe_number": 40, "onset_of_direct_absorption_at_1_per_μm_eV": 5.26, "onset_above_band_gap_eV": 0.4, "onset_of_direct_absorption_at_10_per_μm_eV": 6.0, "direct_absorption_at_589_nm_per_μm": 0, "efficiency_of_an_ideal_solar_cell_0.5_μm_thick_by_direct_absorption_percent": 0.0}, "structure": {"cell": {"a": 4.167, "c": 13.482}, "sites": [["Ba", "4e", 0, 0, 0.3523], ["Hf", "2a", 0, 0, 0], ["O", "4c", 0, 0.5, 0], ["O", "4e", 0, 0, 0.1561]], "relaxed_in": "r²SCAN", "starting_structure": "a calculated one from the Materials Project"}, "ground_state": {"method": "r²SCAN", "program": "dft", "energy_above_hull_meV_per_atom": 0, "magnetic_order": "none"}, "notes_on_the_results": {"notes": ["Every transition is moved up by 1.02 eV, which makes the least direct gap 5.05 eV, as in HSE06. The band gap in HSE06 is 4.85 eV, and without phonons nothing is absorbed between the two.", "The transition across r²SCAN's least direct gap, at the zone-boundary point k = (0, 0, 1), is weak: its Kane energy 2|p|²/m is 0.52 eV, as a mean over polarisations (0.77 across c and 0.00 along c). That is summed over the 2 transitions within about 0.03 eV of the lowest. The first transition at that point whose mean Kane energy is 1 eV or more lies 1.10 eV higher.", "Some polarisation reaches 1 per μm at 5.23 eV, and at 5.54 eV all of them do, a spread of 0.32 eV. By axis, it is first reached at 5.23 eV across c and 5.54 eV along c.", "Up to 12 eV, the mean ε₂, smoothed, has peaks of 4.7 at 7.2 eV, 5.1 at 8.5 eV and 4.7 at 11.1 eV.", "Spin–orbit coupling, which is left out, narrows the least direct gap by 0.07 eV, and may move the onsets by as much.", "The onsets share the error of HSE06's gap. In our tests on crystals other than halides to which it gave 4 to 6 eV, HSE06 missed 14 measured band gaps by 0.4 eV on average, nearly always too narrow, and 28 edges of absorption by as much, either way."]}, "run_times": {"this_property": ["HSE06 single point with band energies (7 atoms, 75 k-points, bands at 6 k-points): 33 s on 16 vCPUs (Intel Xeon).", "r²SCAN single point with independent-particle optics, 2 runs (7 atoms, 147 k-points): 4 s (1 k-point for the optics, 29 empty bands) and 49 s (40 empty bands) on 4 vCPUs (AMD EPYC).", "Together these used 12 vCPU-minutes."]}}